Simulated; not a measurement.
{"formula": "Ir3Te4Se2", "space_group": "C2/m", "property": "Bader charges", "method": {"name": "r²SCAN, with Bader's analysis of the density", "program": "our DFT code", "known_error": "In our tests on over 100 crystals, our DFT code's and VASP's mean charges of an element differed by 0.01 e in the median, and by about 0.3 e at most, in perchlorates, where our DFT code's match a calculation with all the electrons."}, "notes": ["Sites are numbered by element in the order of the structure's list, and are given only where an element's atoms differ by 0.05 e or more.", "A Bader charge is not an oxidation state: in a salt it's usually smaller, and in an alloy it also counts how the atoms share the space.", "Our own script averages the atoms' charges, and gives any maximum of the density on a bond between two like atoms of a non-metal or metalloid to those atoms.", "Electrons between the atoms, as in an electride, count as an atom's unless the density has a maximum there.", "The values leave out spin–orbit coupling."], "caution": "The crystal's structure or ground state is in some doubt; see the notes after the results.", "structure": {"cell": {"a": 19.54, "b": 3.937, "c": 5.328, "beta": 92.77}, "sites": [["Ir", "2a", 0, 0, 0], ["Ir", "4i", 0.3446, 0, 0.5073], ["Te", "4i", 0.1174, 0, 0.7763], ["Te", "4i", 0.217, 0, 0.2539], ["Se", "4i", 0.4583, 0, 0.7344]], "relaxed_in": "r²SCAN", "starting_structure": "a calculated one from the Open Quantum Materials Database"}, "values": {"mean_charges_e": {"Ir": -0.19, "Te": 0.21, "Se": -0.14}, "charges_of_unlike_sites_e": {"Ir1": 0.01, "Ir2": -0.29}, "mean_basin_volumes_Å3": {"Ir": 19.7, "Te": 25.6, "Se": 21.7}}, "ground_state": {"method": "r²SCAN", "program": "our DFT code", "energy_above_hull_meV_per_atom": 69, "magnetic_order": "none"}, "notes_on_the_results": {"notes": ["The remaining notes are on the crystal's structure and ground state.", "The crystal lies 69 meV per atom above another structure of this formula, one from OQMD in space group C2/m too but with its atoms arranged differently."]}, "run_times": {"this_property": ["Our DFT code, r²SCAN single point with Bader charges (9 atoms, 450 k-points): 26 s on 16 vCPUs (Intel Xeon)."]}}